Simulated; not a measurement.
{"formula": "Fe3Co2Al3", "space_group": "R3m", "property": "surface energy and work function", "of": {"face": "(1 1 -2 0)", "termination": "Fe3Co2Al3, with Fe3Co2Al3 at 2.00 Å beneath it as cut"}, "method": {"name": "r²SCAN on a slab", "program": "dft", "known_error": "In our r²SCAN tests on four faces of Fe and Ni, work functions were 0.25 to 1.0 eV too low, and Fe's mean surface energy matched measurement; other magnets' are untested."}, "notes": ["The slab was started in the crystal's magnetic order, and no other was tried at the face.", "The surface stress is rough: in our test on one face of a metal, it went from 0.8 to 1.9 N/m with the mesh and the thickness.", "The moments are sizes, for each element's outermost atoms, however deep those lie. Each is within a sphere whose radius is about 0.4 of its atom's shortest bond, so a change in that bond at the face changes the value by that alone.", "The slab is bare and stoichiometric. A learned potential (PET-OMat) chose its cut and starting positions, from which r²SCAN relaxed it. A reconstruction may have been missed, and no other thickness was tried.", "The remaining notes are on the crystal's structure and ground state.", "r²SCAN puts the magnetic metals Cr, Fe and Co too low in energy beside many of their compounds, so one that has been made can seem unstable, most of all where that element is among its competing phases.", "r²SCAN can give a metal moments that are too large, or that the real one lacks, and can choose the wrong order."], "values": {"surface_energy_J_per_m2": 2.15, "work_function_eV": 4.73, "tensile_surface_stress_averaged_over_directions_N_per_m": 1.1, "outer_atoms_move_out_from_slab_middle_A": {"Al": 0.13, "Fe": {"least": -0.07, "greatest": 0.18}, "Co": -0.06}, "moment_within_spheres_of_topmost_atoms_μB": {"Fe": {"least": 2.63, "greatest": 2.94}, "Co": 1.44}, "their_moment_within_spheres_in_the_crystal_μB": {"Fe": {"least": 0.9, "greatest": 2.89}, "Co": {"least": 0.61, "greatest": 1.01}}}, "structure": {"cell": {"a": 4.007, "c": 19.933}, "sites": [["Fe", "3a", 0, 0, 0], ["Fe", "3a", 0, 0, 0.1225], ["Fe", "3a", 0, 0, 0.4993], ["Co", "3a", 0, 0, 0.2474], ["Co", "3a", 0, 0, 0.7512], ["Al", "3a", 0, 0, 0.3738], ["Al", "3a", 0, 0, 0.6271], ["Al", "3a", 0, 0, 0.8748]], "relaxed_in": "r²SCAN", "starting_structure": "a calculated one from the Alexandria database", "slab": {"atoms": 96, "thickness_A": 12.0, "surface_cell": {"a": 6.94, "b": 13.49, "gamma": 99.9}}}, "ground_state": {"method": "r²SCAN", "program": "dft", "energy_above_hull_meV_per_atom": 112, "magnetic_order": "antiferromagnetic"}, "notes_on_the_results": {"notes": ["The cut breaks 21.7 Fe–Al (2.44 to 2.88 Å), 21.7 Fe–Co (2.43 to 2.88 Å), 13.0 Co–Al (2.44 to 2.49 Å), 8.7 Al–Al (2.81 to 2.88 Å) and 4.3 Fe–Fe (2.47 Å) bonds per nm², for the two new faces together.", "The remaining notes are on the crystal's structure and ground state.", "Against the structure on which the magnetic orders were first compared, the lowest one's relaxation shifts atoms by up to 0.04 Å."]}, "run_times": {"this_property": ["The learned potential PET-OMat, first guess at the structure, which DFT may not use (16 atoms): 14 s on 4 vCPUs (AMD EPYC).", "The learned potential PET-OMat, screening and relaxations of candidate slabs, 4 runs (at most 96 atoms): from 27 s (1 face) to 2.6 min (12 faces) on 16 vCPUs (AMD EPYC), summing to 5.5 min.", "r²SCAN relaxation in a fixed cell, 4 runs (spin-polarised, cell with vacuum): from 38 s (16 atoms, 81 k-points, 6 steps) to 6.4 min (48 atoms, 27 k-points, 7 steps) on 16 vCPUs (Intel Xeon), summing to 17 min.", "r²SCAN single point, 8 runs (spin-polarised): from 36 s (16 atoms, 196 k-points, cell with vacuum) to 11 min (96 atoms, 40 k-points, cell with vacuum) on 16 vCPUs (Intel Xeon), summing to 41 min.", "Together these used 17 vCPU-hours.", "These runs were for 4 cuts of its faces together."]}}